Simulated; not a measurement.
{"formula": "Sr10Fe10O27", "space_group": "Pmm2", "property": "Bader charges", "method": {"name": "r²SCAN+U (U = 2.5 eV on Fe), with Bader's analysis of the density", "program": "our DFT code", "known_error": "In our tests on over 100 crystals, our DFT code's and VASP's mean charges of an element differed by 0.01 e in the median, and by about 0.3 e at most, in perchlorates, where our DFT code's match a calculation with all the electrons."}, "notes": ["Sites are numbered by element in the order of the structure's list, and are given only where an element's atoms differ by 0.05 e or more.", "A Bader charge is not an oxidation state: in a salt it's usually smaller, and in an alloy it also counts how the atoms share the space.", "Our own script averages the atoms' charges, and gives any maximum of the density on a bond between two like atoms of a non-metal or metalloid to those atoms.", "Electrons between the atoms, as in an electride, count as an atom's unless the density has a maximum there.", "The remaining notes are on the crystal's structure and ground state.", "r²SCAN+U can choose the wrong magnetic order, or give one to a crystal that really has none."], "caution": "The crystal's structure or ground state is in some doubt; see the notes after the results.", "structure": {"cell": {"a": 3.808, "b": 7.793, "c": 19.483}, "sites": [["Sr", "2g", 0, 0.2353, 0], ["Sr", "2g", 0, 0.2349, 0.1977], ["Sr", "2g", 0, 0.2437, 0.3982], ["Sr", "2g", 0, 0.2492, 0.7966], ["Sr", "2g", 0, 0.2564, 0.5938], ["Fe", "1c", 0.5, 0, 0.0982], ["Fe", "1c", 0.5, 0, 0.2974], ["Fe", "1c", 0.5, 0, 0.4975], ["Fe", "1c", 0.5, 0, 0.6971], ["Fe", "1c", 0.5, 0, 0.8967], ["Fe", "1d", 0.5, 0.5, 0.0901], ["Fe", "1d", 0.5, 0.5, 0.3007], ["Fe", "1d", 0.5, 0.5, 0.4961], ["Fe", "1d", 0.5, 0.5, 0.697], ["Fe", "1d", 0.5, 0.5, 0.8973], ["O", "1a", 0, 0, 0.0976], ["O", "1a", 0, 0, 0.2962], ["O", "1a", 0, 0, 0.4985], ["O", "1a", 0, 0, 0.8957], ["O", "1b", 0, 0.5, 0.1089], ["O", "1b", 0, 0.5, 0.2775], ["O", "1b", 0, 0.5, 0.4974], ["O", "1b", 0, 0.5, 0.7008], ["O", "1c", 0.5, 0, 0.1975], ["O", "1c", 0.5, 0, 0.394], ["O", "1c", 0.5, 0, 0.6037], ["O", "1c", 0.5, 0, 0.792], ["O", "1c", 0.5, 0, 0.9992], ["O", "1d", 0.5, 0.5, 0.3966], ["O", "1d", 0.5, 0.5, 0.598], ["O", "1d", 0.5, 0.5, 0.8037], ["O", "1d", 0.5, 0.5, 0.9924], ["O", "2h", 0.5, 0.2367, 0.6986], ["O", "2h", 0.5, 0.2479, 0.4971], ["O", "2h", 0.5, 0.2591, 0.1021], ["O", "2h", 0.5, 0.2591, 0.2909], ["O", "2h", 0.5, 0.2642, 0.8979]], "relaxed_in": "r²SCAN+U (U = 2.5 eV on Fe)", "starting_structure": "a calculated one from the Materials Project"}, "values": {"mean_charges_e": {"Sr": 1.62, "Fe": 1.82, "O": -1.27}, "charges_of_unlike_sites_e": {"Fe1": 1.94, "Fe2": 1.94, "Fe3": 1.95, "Fe4": 1.41, "Fe5": 1.94, "Fe6": 1.84, "Fe7": 1.83, "Fe8": 1.96, "Fe9": 1.95, "Fe10": 1.43, "O1": -1.26, "O2": -1.24, "O3": -1.25, "O4": -1.3, "O5": -1.27, "O6": -1.28, "O7": -1.23, "O8": -1.26, "O9": -1.22, "O10": -1.28, "O11": -1.28, "O12": -1.31, "O13": -1.32, "O14": -1.27, "O15": -1.26, "O16": -1.28, "O17": -1.3, "O18": -1.3, "O19": -1.26, "O20": -1.28, "O21": -1.26, "O22": -1.3}, "mean_basin_volumes_Å3": {"Sr": 15.6, "Fe": 8.3, "O": 12.5}}, "ground_state": {"method": "r²SCAN+U", "program": "our DFT code", "energy_above_hull_meV_per_atom": 34, "magnetic_order": "ferrimagnetic", "kind_of_order_is_decided_in_this_method": false}, "notes_on_the_results": {"notes": ["The remaining notes are on the crystal's structure and ground state.", "The magnetic order is undecided, since the lowest states are too close to rank with confidence.", "The crystal comes out as a metal with its U, which suits insulators: a U favours moments, and an order of charges or orbitals that would open a gap can be missed."]}, "run_times": {"this_property": ["Our DFT code, r²SCAN+U single point with Bader charges (47 atoms, 160 k-points, spin-polarised): 11 min on 16 vCPUs (Intel Xeon)."]}}